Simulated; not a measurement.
{"formula": "FeRu3Si2", "space_group": "P4/mmm", "property": "electric field gradients and quadrupole couplings", "method": {"name": "r²SCAN", "program": "dft", "known_error": "In our tests on 74 crystals, none a known magnet or with a U, 83 quadrupole couplings lay typically 10% from the measured ones, but small ones can be far off, and in four salts with nearly degenerate d orbitals Fe's Mössbauer splittings were mostly 1.6 to 3 times too large."}, "notes": ["The gradients are those of the magnetic state, whose order, uneven filling of the orbitals or slight distortion can give a site a gradient or an asymmetry that the structure's symmetry forbids. An NQR line leaves out the hyperfine field of that order, which would split it.", "The remaining notes are on the crystal's structure and ground state.", "r²SCAN puts the magnetic metals Cr, Fe and Co too low in energy beside many of their compounds, so one that has been made can seem unstable, most of all where that element is among its competing phases.", "r²SCAN can give a metal moments that are too large, or that the real one lacks, and can choose the wrong order."], "caution": "Some of these results are doubtful; see the notes after them.", "values": {"sites": null}, "structure": {"cell": {"a": 2.929, "c": 8.822}, "sites": [["Fe", "1a", 0, 0, 0], ["Ru", "1d", 0.5, 0.5, 0.5], ["Ru", "2h", 0.5, 0.5, 0.1773], ["Si", "2g", 0, 0, 0.3315]], "relaxed_in": "r²SCAN", "starting_structure": "a calculated one from the Alexandria database"}, "ground_state": {"method": "r²SCAN", "program": "dft", "energy_above_hull_meV_per_atom": 57, "magnetic_order": "antiferromagnetic"}, "notes_on_the_results": {"notes": ["The gradients are for atoms at rest. Vzz is the tensor's principal value of largest size, in 10²¹ V/m², and η its asymmetry. C_Q is the size of eQVzz/h, for ¹⁰¹Ru, which has spin 5/2 and Q = +460 mb (Stone, IAEA, INDC(NDS)-0833, 2021). A site's number counts its element's sites in the structure's order. None is given as a value, since a gradient at Ru didn't settle.", "At Ru1, Vzz = −2.63 along c (towards a neighbouring Ru) and η = 0, so ¹⁰¹Ru has C_Q = 29.2 MHz and its highest NQR line at 8.77 MHz.", "The gradient at Ru2 didn't settle, since its Vzz of about +0.49 changes by 0.27 on a coarser mesh of k-points.", "By Löwdin's projections, Ru1's d orbitals hold 7.58 electrons, and dxy + dx²−y² − (dxz + dyz)/2 − dz² is +0.02, with z along the axis of Vzz. These counts move charge from anions to cations, so they compare only between sites with like neighbours, and to about 0.03 electron. A positive imbalance makes Vzz more positive, but uneven p orbitals, which aren't counted, often outweigh it.", "Vzz at other sites: Fe +2.82, Si −0.60.", "At another element's site that isn't called unsure, a coarser mesh of k-points may change the gradient by up to a quarter, or by 0.04 × 10²¹ V/m² where it is small."]}, "run_times": {"this_property": ["r²SCAN single point with electric field gradients, 2 runs (12 atoms, spin-polarised): 22 s (576 k-points) and 44 s (1,350 k-points) on 16 vCPUs (AMD EPYC).", "r²SCAN single point (12 atoms, 576 k-points, spin-polarised): 25 s on 16 vCPUs (AMD EPYC).", "Together these used 24 vCPU-minutes."]}}